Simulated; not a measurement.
{"formula": "PrPdCd", "space_group": "P-62m", "property": "Bader charges", "method": {"name": "r²SCAN, with Bader's analysis of the density", "program": "our DFT code", "known_error": "In our tests on ten compounds of lanthanides with 4f in the core, our DFT code's charge on the lanthanide was 0.03 to 0.08 e higher than VASP's, and no other element's differed by more."}, "notes": ["Sites are numbered by element in the order of the structure's list, and are given only where an element's atoms differ by 0.05 e or more.", "A Bader charge is not an oxidation state: in a salt it's usually smaller, and in an alloy it also counts how the atoms share the space.", "Our own script averages the atoms' charges, and gives any maximum of the density on a bond between two like atoms of a non-metal or metalloid to those atoms.", "Electrons between the atoms, as in an electride, count as an atom's unless the density has a maximum there.", "The remaining notes are on the crystal's structure and ground state.", "Pr is calculated as trivalent, with its 4f electrons held in the core, so their moment and levels are left out. Its PAW file is pslibrary's, regenerated with an added f projector that was set by agreement with VASP."], "structure": {"cell": {"a": 7.726, "c": 4.051}, "sites": [["Pr", "3f", 0.4082, 0, 0], ["Pd", "1a", 0, 0, 0], ["Pd", "2d", "1/3", "2/3", 0.5], ["Cd", "3g", 0.7504, 0, 0.5]], "relaxed_in": "r²SCAN", "starting_structure": "a measured one from the Crystallography Open Database"}, "values": {"mean_charges_e": {"Pr": 1.46, "Pd": -1.21, "Cd": -0.25}, "charges_of_unlike_sites_e": {"Pd1": -0.96, "Pd2": -1.33}, "mean_basin_volumes_Å3": {"Pr": 21.7, "Pd": 25.0, "Cd": 23.1}}, "ground_state": {"method": "r²SCAN", "program": "our DFT code", "energy_above_hull_meV_per_atom": 0, "magnetic_order_without_4f_moments": "none"}, "run_times": {"this_property": ["Our DFT code, r²SCAN single point with Bader charges (9 atoms, 588 k-points): 59 s on 4 vCPUs (AMD EPYC)."]}}